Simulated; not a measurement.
{"series": "On the fivefold site of the (01-12) face of a trifluoride of corner-sharing octahedra, a metal atom takes 2 HCOO in exchange for the surface's halide", "what_changes": "the compound", "about": "These values are gathered from the members' own records, and the series may have further members that aren't given here. A pair of members is compared in the methods that have both. The methods disagree on it if two put it in opposite orders, each by more than any stated margin, and it's otherwise too close to tell if one is within that margin. Signs are counted likewise. A percentage is null where the mean size is within the margin. Agreement between methods doesn't show that they're right.", "quantities": [{"quantity": "the energy to take up the last ligand from its acid, in eV", "methods_and_checks": ["A model of a step in thermal atomic layer etching. Materials and reagents are varied systematically, so this pair needn't be a known or workable etch. Each value is the energy of its equation's right side less the left, so a large positive one is a very unfavourable step. What isn't in square brackets is a gas. Each gas is the one written molecule, though some would condense or form dimers, as those of Al and Ga do strongly. Plane-wave PAW DFT, with no zero-point terms. Learned potentials proposed the structures, r²SCAN+rVV10 converged them, and any other method is a single point on those. RPBE has no dispersion term, so can put a state that dispersion binds, as it does a large adsorbed molecule, far too high. This sort missed our check against the temperatures at which chlorosilanes and TiCl₄ begin to etch fluoride powders, which tests only an order. Over 17 cases, the energy of an atom's whole removal from one flat face in r²SCAN+rVV10 put 28 of 38 like pairs (74%) in the measured order, where the mark was 75% and chance gives 50%. Those cases rest on seven slabs, and no other ligand or sort of surface was tested. With two or more ligands on the atom, one search alone can miss a far lower form. "], "members": [{"member": "AlF₃", "note": "[Al with 1 HCOO] + HCOOH → [Al with 2 HCOO] + HF. By a learned potential, the surface with 2 HCOO on its Al atom and 2 F fewer is metastable by about 1.2 eV.", "r²SCAN+rVV10": 0.1, "HSE06-D3(BJ)": 0.26, "rev-vdW-DF2": 0.2, "RPBE": 0.88, "ωB97M-V": 0.04}, {"member": "GaF₃", "note": "[Ga with 1 HCOO] + HCOOH → [Ga with 2 HCOO] + HF. By a learned potential, the surface with 2 HCOO on its Ga atom and 2 F fewer is metastable by about 1.1 eV.", "r²SCAN+rVV10": -0.38, "HSE06-D3(BJ)": -0.2, "rev-vdW-DF2": -0.22, "RPBE": 0.48, "ωB97M-V": -0.38}], "agreement": {"margin": 0.03, "all methods but RPBE": {"on_each_member's_sign": {"agree": 2, "disagree": 0}, "on_each_pair's_order": {"agree": 1, "disagree": 0}}, "all methods": {"on_each_member's_sign": {"agree": 1, "disagree": 1}, "on_each_pair's_order": {"agree": 1, "disagree": 0}}, "HSE06-D3(BJ) against r²SCAN+rVV10": {"on_each_member's_sign": {"agree": 2, "disagree": 0}, "on_each_pair's_order": {"agree": 1, "disagree": 0}, "mean_difference": 0.17, "mean_absolute_difference_as_percent_of_the_mean_size": 70.8, "mean_absolute_difference_in_changes_between_members_as_percent_of_their_mean_size": 4.2}, "rev-vdW-DF2 against r²SCAN+rVV10": {"on_each_member's_sign": {"agree": 2, "disagree": 0}, "on_each_pair's_order": {"agree": 1, "disagree": 0}, "mean_difference": 0.13, "mean_absolute_difference_as_percent_of_the_mean_size": 54.2, "mean_absolute_difference_in_changes_between_members_as_percent_of_their_mean_size": 12.5}, "ωB97M-V against r²SCAN+rVV10": {"on_each_member's_sign": {"agree": 2, "disagree": 0}, "on_each_pair's_order": {"agree": 1, "disagree": 0}, "mean_difference": -0.03, "mean_absolute_difference_as_percent_of_the_mean_size": 12.5, "mean_absolute_difference_in_changes_between_members_as_percent_of_their_mean_size": 12.5}, "RPBE against r²SCAN+rVV10": {"on_each_member's_sign": {"agree": 1, "disagree": 1}, "on_each_pair's_order": {"agree": 1, "disagree": 0}, "mean_difference": 0.82, "mean_absolute_difference_as_percent_of_the_mean_size": 341.7, "mean_absolute_difference_in_changes_between_members_as_percent_of_their_mean_size": 16.7}}}, {"quantity": "the energy for the atom to leave with its ligands, in eV", "methods_and_checks": ["A model of a step in thermal atomic layer etching. Materials and reagents are varied systematically, so this pair needn't be a known or workable etch. Each value is the energy of its equation's right side less the left, so a large positive one is a very unfavourable step. What isn't in square brackets is a gas. Each gas is the one written molecule, though some would condense or form dimers, as those of Al and Ga do strongly. Plane-wave PAW DFT, with no zero-point terms. Learned potentials proposed the structures, r²SCAN+rVV10 converged them, and any other method is a single point on those. RPBE has no dispersion term, so can put a state that dispersion binds, as it does a large adsorbed molecule, far too high. This sort missed our check against the temperatures at which chlorosilanes and TiCl₄ begin to etch fluoride powders, which tests only an order. Over 17 cases, the energy of an atom's whole removal from one flat face in r²SCAN+rVV10 put 28 of 38 like pairs (74%) in the measured order, where the mark was 75% and chance gives 50%. Those cases rest on seven slabs, and no other ligand or sort of surface was tested. With two or more ligands on the atom, one search alone can miss a far lower form. "], "members": [{"member": "AlF₃", "note": "[Al with 2 HCOO] → [vacancy] + AlF(HCOO)₂. By a learned potential, the surface with 2 HCOO on its Al atom and 2 F fewer is metastable by about 1.2 eV. In r²SCAN+rVV10 the vacancy can heal by 0.7 eV.", "r²SCAN+rVV10": 6.48, "HSE06-D3(BJ)": 5.81, "rev-vdW-DF2": 5.45, "RPBE": 2.94, "ωB97M-V": 6.34}, {"member": "GaF₃", "note": "[Ga with 2 HCOO] → [vacancy] + GaF(HCOO)₂. By a learned potential, the surface with 2 HCOO on its Ga atom and 2 F fewer is metastable by about 1.1 eV. In r²SCAN+rVV10 the vacancy can heal by 1.1 eV.", "r²SCAN+rVV10": 5.67, "HSE06-D3(BJ)": 4.95, "rev-vdW-DF2": 4.45, "RPBE": 2.03, "ωB97M-V": 5.52}], "agreement": {"margin": 0.03, "all methods but RPBE": {"on_each_member's_sign": {"agree": 2, "disagree": 0}, "on_each_pair's_order": {"agree": 1, "disagree": 0}}, "all methods": {"on_each_member's_sign": {"agree": 2, "disagree": 0}, "on_each_pair's_order": {"agree": 1, "disagree": 0}}, "HSE06-D3(BJ) against r²SCAN+rVV10": {"on_each_member's_sign": {"agree": 2, "disagree": 0}, "on_each_pair's_order": {"agree": 1, "disagree": 0}, "mean_difference": -0.695, "mean_absolute_difference_as_percent_of_the_mean_size": 11.4, "mean_absolute_difference_in_changes_between_members_as_percent_of_their_mean_size": 6.2}, "rev-vdW-DF2 against r²SCAN+rVV10": {"on_each_member's_sign": {"agree": 2, "disagree": 0}, "on_each_pair's_order": {"agree": 1, "disagree": 0}, "mean_difference": -1.12, "mean_absolute_difference_as_percent_of_the_mean_size": 18.5, "mean_absolute_difference_in_changes_between_members_as_percent_of_their_mean_size": 23.5}, "ωB97M-V against r²SCAN+rVV10": {"on_each_member's_sign": {"agree": 2, "disagree": 0}, "on_each_pair's_order": {"agree": 1, "disagree": 0}, "mean_difference": -0.145, "mean_absolute_difference_as_percent_of_the_mean_size": 2.4, "mean_absolute_difference_in_changes_between_members_as_percent_of_their_mean_size": 1.2}, "RPBE against r²SCAN+rVV10": {"on_each_member's_sign": {"agree": 2, "disagree": 0}, "on_each_pair's_order": {"agree": 1, "disagree": 0}, "mean_difference": -3.59, "mean_absolute_difference_as_percent_of_the_mean_size": 59.1, "mean_absolute_difference_in_changes_between_members_as_percent_of_their_mean_size": 12.3}}}, {"quantity": "the energy of the whole removal from this site, in eV", "methods_and_checks": ["A model of a step in thermal atomic layer etching. Materials and reagents are varied systematically, so this pair needn't be a known or workable etch. Each value is the energy of its equation's right side less the left, so a large positive one is a very unfavourable step. What isn't in square brackets is a gas. Each gas is the one written molecule, though some would condense or form dimers, as those of Al and Ga do strongly. Plane-wave PAW DFT, with no zero-point terms. Learned potentials proposed the structures, r²SCAN+rVV10 converged them, and any other method is a single point on those. RPBE has no dispersion term, so can put a state that dispersion binds, as it does a large adsorbed molecule, far too high. This sort missed our check against the temperatures at which chlorosilanes and TiCl₄ begin to etch fluoride powders, which tests only an order. Over 17 cases, the energy of an atom's whole removal from one flat face in r²SCAN+rVV10 put 28 of 38 like pairs (74%) in the measured order, where the mark was 75% and chance gives 50%. Those cases rest on seven slabs, and no other ligand or sort of surface was tested. With two or more ligands on the atom, one search alone can miss a far lower form. "], "members": [{"member": "AlF₃", "note": "[surface] + 2 HCOOH → [vacancy] + AlF(HCOO)₂ + 2 HF. In r²SCAN+rVV10 the vacancy can heal by 0.7 eV.", "r²SCAN+rVV10": 5.46, "HSE06-D3(BJ)": 5.01, "rev-vdW-DF2": 4.68, "RPBE": 3.35, "ωB97M-V": 5.25}, {"member": "GaF₃", "note": "[surface] + 2 HCOOH → [vacancy] + GaF(HCOO)₂ + 2 HF. In r²SCAN+rVV10 the vacancy can heal by 1.1 eV.", "r²SCAN+rVV10": 4.14, "HSE06-D3(BJ)": 3.7, "rev-vdW-DF2": 3.26, "RPBE": 2.06, "ωB97M-V": 3.99}], "agreement": {"margin": 0.03, "all methods but RPBE": {"on_each_member's_sign": {"agree": 2, "disagree": 0}, "on_each_pair's_order": {"agree": 1, "disagree": 0}}, "all methods": {"on_each_member's_sign": {"agree": 2, "disagree": 0}, "on_each_pair's_order": {"agree": 1, "disagree": 0}}, "HSE06-D3(BJ) against r²SCAN+rVV10": {"on_each_member's_sign": {"agree": 2, "disagree": 0}, "on_each_pair's_order": {"agree": 1, "disagree": 0}, "mean_difference": -0.445, "mean_absolute_difference_as_percent_of_the_mean_size": 9.3, "mean_absolute_difference_in_changes_between_members_as_percent_of_their_mean_size": 0.8}, "rev-vdW-DF2 against r²SCAN+rVV10": {"on_each_member's_sign": {"agree": 2, "disagree": 0}, "on_each_pair's_order": {"agree": 1, "disagree": 0}, "mean_difference": -0.83, "mean_absolute_difference_as_percent_of_the_mean_size": 17.3, "mean_absolute_difference_in_changes_between_members_as_percent_of_their_mean_size": 7.6}, "ωB97M-V against r²SCAN+rVV10": {"on_each_member's_sign": {"agree": 2, "disagree": 0}, "on_each_pair's_order": {"agree": 1, "disagree": 0}, "mean_difference": -0.18, "mean_absolute_difference_as_percent_of_the_mean_size": 3.7, "mean_absolute_difference_in_changes_between_members_as_percent_of_their_mean_size": 4.5}, "RPBE against r²SCAN+rVV10": {"on_each_member's_sign": {"agree": 2, "disagree": 0}, "on_each_pair's_order": {"agree": 1, "disagree": 0}, "mean_difference": -2.09, "mean_absolute_difference_as_percent_of_the_mean_size": 43.6, "mean_absolute_difference_in_changes_between_members_as_percent_of_their_mean_size": 2.3}}}, {"quantity": "the energy of the whole removal from the bulk crystal, in eV", "methods_and_checks": ["A model of a step in thermal atomic layer etching. Materials and reagents are varied systematically, so this pair needn't be a known or workable etch. Each value is the energy of its equation's right side less the left, so a large positive one is a very unfavourable step. What isn't in square brackets is a gas. Each gas is the one written molecule, though some would condense or form dimers, as those of Al and Ga do strongly. Plane-wave PAW DFT, with no zero-point terms. Learned potentials proposed the structures, r²SCAN+rVV10 converged them, and any other method is a single point on those. RPBE has no dispersion term, so can put a state that dispersion binds, as it does a large adsorbed molecule, far too high. This sort missed our check against the temperatures at which chlorosilanes and TiCl₄ begin to etch fluoride powders, which tests only an order. Over 17 cases, the energy of an atom's whole removal from one flat face in r²SCAN+rVV10 put 28 of 38 like pairs (74%) in the measured order, where the mark was 75% and chance gives 50%. Those cases rest on seven slabs, and no other ligand or sort of surface was tested. With two or more ligands on the atom, one search alone can miss a far lower form. "], "members": [{"member": "AlF₃", "note": "[Al's share of the crystal] + 2 HCOOH → AlF(HCOO)₂ + 2 HF.", "r²SCAN+rVV10": 3.2, "HSE06-D3(BJ)": 2.92, "rev-vdW-DF2": 2.75, "RPBE": 1.92, "ωB97M-V": 3.04}, {"member": "GaF₃", "note": "[Ga's share of the crystal] + 2 HCOOH → GaF(HCOO)₂ + 2 HF.", "r²SCAN+rVV10": 2.31, "HSE06-D3(BJ)": 2.0, "rev-vdW-DF2": 1.75, "RPBE": 0.92, "ωB97M-V": 2.19}], "agreement": {"margin": 0.03, "all methods but RPBE": {"on_each_member's_sign": {"agree": 2, "disagree": 0}, "on_each_pair's_order": {"agree": 1, "disagree": 0}}, "all methods": {"on_each_member's_sign": {"agree": 2, "disagree": 0}, "on_each_pair's_order": {"agree": 1, "disagree": 0}}, "HSE06-D3(BJ) against r²SCAN+rVV10": {"on_each_member's_sign": {"agree": 2, "disagree": 0}, "on_each_pair's_order": {"agree": 1, "disagree": 0}, "mean_difference": -0.295, "mean_absolute_difference_as_percent_of_the_mean_size": 10.7, "mean_absolute_difference_in_changes_between_members_as_percent_of_their_mean_size": 3.4}, "rev-vdW-DF2 against r²SCAN+rVV10": {"on_each_member's_sign": {"agree": 2, "disagree": 0}, "on_each_pair's_order": {"agree": 1, "disagree": 0}, "mean_difference": -0.505, "mean_absolute_difference_as_percent_of_the_mean_size": 18.3, "mean_absolute_difference_in_changes_between_members_as_percent_of_their_mean_size": 12.4}, "ωB97M-V against r²SCAN+rVV10": {"on_each_member's_sign": {"agree": 2, "disagree": 0}, "on_each_pair's_order": {"agree": 1, "disagree": 0}, "mean_difference": -0.14, "mean_absolute_difference_as_percent_of_the_mean_size": 5.1, "mean_absolute_difference_in_changes_between_members_as_percent_of_their_mean_size": 4.5}, "RPBE against r²SCAN+rVV10": {"on_each_member's_sign": {"agree": 2, "disagree": 0}, "on_each_pair's_order": {"agree": 1, "disagree": 0}, "mean_difference": -1.34, "mean_absolute_difference_as_percent_of_the_mean_size": 48.5, "mean_absolute_difference_in_changes_between_members_as_percent_of_their_mean_size": 12.4}}}]}